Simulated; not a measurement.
{"formula": "LaRhBi", "space_group": "Pnma", "property": "orbital make-up of the electronic states", "method": {"name": "r²SCAN, with Löwdin's projections of the states", "program": "our DFT code", "known_error": "In our tests on 61 crystals, our DFT code and VASP agreed within 0.05 eV on a centre and 1 point on a share nine times in ten, but another choice of orbitals often changes a share by 10 to 60% of itself, and typically moves a centre by 0.1 eV, or by 0.3 for an early metal's d and 0.7 for a metal's p."}, "notes": ["Our DFT code projects the states on free atoms' orbitals, made orthogonal by Löwdin's method, and our own script averages over energy, so counts and shares are approximate.", "A shell's centre is the mean energy of the middle 80% of its filled states, over all its element's atoms, and its marks are the means around their 10% and 90% points. Its count includes its share of the bonds, so a formally empty shell has one too.", "Energies are from the Fermi level, and states are counted down to −12 eV, or −17 for La 5d, Bi 6s and Bi 6p. A shell may have gaps between its marks, so its centre is a mean and needn't be a level. Weight in a distant band can pull a mark far out, and the centre too.", "Densities of states are of both spins, and are converged to about 5%, except beside narrow peaks and in dips. Those at the Fermi level are averaged over about 0.1 eV, so beside a steep edge they take in its tail.", "The rest of the states lies in shells that aren't named, such as most elements' outer s, or in no orbital, as between the atoms. Most metals' empty p shells aren't projected on, so their neighbours' counts and shares take in part of that weight.", "The d shell of La is wide enough to take in part of the neighbours' states, so its weight in the filled states and at the Fermi level can be too high.", "The f shell of La is empty in the free atom, so its count is mixed in from other states, and its weight in the filled states and at the Fermi level depends much on the projection.", "These states are calculated without spin–orbit coupling, which would split Bi 6p."], "values": {"filled_shells": {"La 5d": {"electrons_per_atom": 2.1, "centre_eV": -2.22, "lower_mark_eV": null, "upper_mark_eV": -0.4}, "La 4f": {"electrons_per_atom": 0.2, "centre_eV": -1.52, "lower_mark_eV": -3.7, "upper_mark_eV": -0.2}, "Rh 4d": {"electrons_per_atom": 8.5, "centre_eV": -1.98, "lower_mark_eV": -3.5, "upper_mark_eV": -0.8}, "Bi 6s": {"electrons_per_atom": 1.6, "centre_eV": -11.14, "lower_mark_eV": -11.5, "upper_mark_eV": -8.9}, "Bi 6p": {"electrons_per_atom": 3.3, "centre_eV": -2.95, "lower_mark_eV": -4.4, "upper_mark_eV": -0.5}}, "states_at_the_fermi_level_per_eV_per_atom": 0.89, "mean_states_per_eV_per_atom_in_ranges_from_the_fermi_level": {"−1.5 to 0 eV": 0.9, "−0.3 to 0 eV": 0.91, "0 to 0.3 eV": 0.63, "0 to 1.5 eV": 0.51}, "shares_at_the_fermi_level_percent": {"Rh 4d": 35, "La 5d": 26, "Bi 6p": 25, "La 4f": 5, "Bi 6s": 2, "the rest": 7}, "states_at_the_fermi_level_per_eV_per_atom_of_its_element": {"La 5d": 0.69, "La 4f": 0.12, "Rh 4d": 0.94, "Bi 6s": 0.045, "Bi 6p": 0.68}}, "structure": {"cell": {"a": 7.64, "b": 4.839, "c": 8.024}, "sites": [["La", "4c", 0.0198, 0.25, 0.1969], ["Rh", "4c", 0.2934, 0.25, 0.9226], ["Bi", "4c", 0.1811, 0.25, 0.5912]], "relaxed_in": "r²SCAN", "starting_structure": "a calculated one from the Alexandria database"}, "ground_state": {"method": "r²SCAN", "program": "our DFT code", "energy_above_hull_meV_per_atom": 36, "magnetic_order": "none"}, "notes_on_the_results": {"notes": ["Part of La 5d lies far down, among the s bands, which pull its lower mark down to −6.8 eV, so that isn't given as a value.", "Within 1.5 eV of the Fermi level the density of states, per eV and atom and averaged over about 0.1 eV, is highest (1.82) at the lower end of that range. Within 1.5 eV of the Fermi level it is lowest (0.16) at +0.85 eV.", "The remaining notes are on the crystal's structure and ground state.", "Another structure of this formula, one built by analogy with a form of TbRhBi, in space group P-62m, lies 7 meV per atom below the crystal."]}, "run_times": {"this_property": ["Our DFT code, r²SCAN single point with density of states (12 atoms, 200 k-points, 1,008-point k-mesh for the density of states): 59 s on 16 vCPUs (Intel Xeon)."]}}